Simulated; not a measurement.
{"formula": "Li3CeNp2S6", "space_group": "C2/m", "property": "Bader charges", "method": {"name": "r²SCAN, with Bader's analysis of the density", "program": "our DFT code", "known_error": "In our tests on over 100 crystals, our DFT code's and VASP's mean charges of an element differed by 0.01 e in the median, and by about 0.3 e at most, in perchlorates, where our DFT code's match a calculation with all the electrons."}, "notes": ["A Bader charge is not an oxidation state: in a salt it's usually smaller, and in an alloy it also counts how the atoms share the space.", "Our own script averages the atoms' charges, and gives any maximum of the density on a bond between two like atoms of a non-metal or metalloid to those atoms.", "The values leave out spin–orbit coupling.", "The remaining notes are on the crystal's structure and ground state.", "r²SCAN leaves the 4f electron of trivalent Ce at the Fermi level, which can make an insulator a metal. A partly filled 4f shell has several states in r²SCAN, and a calculation can end in one that is up to 0.1 eV per atom above the lowest.", "A partly filled 5f shell has several states in r²SCAN, and a calculation can end in one that is up to 0.1 eV per atom above the lowest, with another gap and another ranking of the magnetic orders.", "The ground state's moments on neptunium are the spins alone, without the orbital moments that spin–orbit coupling brings. The real moments on neptunium, and their order, may be quite different, or they may vanish.", "r²SCAN puts the filled 5f levels of neptunium too high and the empty ones too low, so the real gap may be much wider than r²SCAN's.", "r²SCAN can choose the wrong magnetic order, or give one to a crystal that really has none."], "values": {"mean_charges_e": {"Li": 0.91, "Ce": 1.83, "Np": 1.87, "S": -1.38}, "mean_basin_volumes_Å3": {"Li": 4.1, "Ce": 20.0, "Np": 20.6, "S": 31.7}}, "structure": {"cell": {"a": 7.02, "b": 12.164, "c": 6.609, "beta": 110.68}, "sites": [["Li", "2a", 0, 0, 0], ["Li", "4g", 0, 0.3295, 0], ["Ce", "2d", 0, 0.5, 0.5], ["Np", "4h", 0, 0.1664, 0.5], ["S", "4i", 0.2469, 0, 0.7548], ["S", "8j", 0.2468, 0.1689, 0.2462]], "relaxed_in": "r²SCAN", "starting_structure": "a calculated one from the Alexandria database"}, "ground_state": {"method": "r²SCAN", "program": "our DFT code", "energy_above_hull_meV_per_atom": 30, "magnetic_order": "ferromagnetic"}, "run_times": {"this_property": ["Our DFT code, r²SCAN single point with Bader charges (12 atoms, 192 k-points, spin-polarised): 5.3 min on 16 vCPUs (Intel Xeon)."]}}